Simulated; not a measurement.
{"formula": "CaPb(BO3)2", "space_group": "R-3", "property": "spin–orbit splittings at the band edges", "method": {"name": "r²SCAN with spin–orbit coupling", "program": "dft", "known_error": "In our tests on 11 semiconductors with no atom heavier than tellurium, r²SCAN's split-off energies were typically 5% under the measured ones (in Carrier and Wei, arXiv:cond-mat/0403409), while its gaps are usually too narrow, and its spin splittings have had only one test against measurement (Sakano et al., arXiv:1205.3005)."}, "notes": ["The bands, and so the gap, were made self-consistent with spin–orbit coupling, with no atom moved.", "The crystal has an inversion, which with time reversal keeps every level twofold, so no band's spins are split.", "Coordinates of k are in the reciprocal axes of the conventional cell.", "The remaining notes are on the crystal's structure and ground state.", "The gap in r²SCAN is typically 20 to 30% too narrow, by our tests."], "structure": {"cell": {"a": 4.952, "c": 16.475}, "sites": [["Ca", "3a", 0, 0, 0], ["Pb", "3b", 0, 0, 0.5], ["B", "6c", 0, 0, 0.2418], ["O", "18f", 0.0123, 0.2838, 0.2442]], "relaxed_in": "r²SCAN", "starting_structure": "a calculated one, made by putting other elements into a structure from the Materials Project or the Crystallography Open Database and relaxing it with the learned potential PET-OMat"}, "values": {"r²SCAN_gap_without_the_coupling_eV": 2.58, "r²SCAN_gap_with_the_coupling_eV": 2.59, "valence_top_at": "zone-boundary point k = (0.5, 0, 0.5)", "conduction_bottom_at": "Γ", "valence_spin_splitting_meV": 0, "valence_spin_splitting_coefficient_α_eV_Å": 0, "conduction_spin_splitting_meV": 0, "conduction_spin_splitting_coefficient_α_eV_Å": 0}, "ground_state": {"method": "r²SCAN", "program": "dft", "energy_above_hull_meV_per_atom": 0, "magnetic_order": "none"}, "notes_on_the_results": {"notes": ["Without the coupling, neither edge is a threefold level that lies clear of the other bands, so no split-off energy is given."]}, "run_times": {"this_property": ["r²SCAN+SOC single point with band energies (10 atoms, 81 k-points, with a search for the band edges over many further k-points): 10 s on 16 vCPUs (AMD EPYC)."]}}